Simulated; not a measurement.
{"series": "Core levels after adsorption of CF3COOH on monoclinic HfO₂(-111)", "what_changes": "how the surface is ended", "about": "These values are gathered from the members' own records, and the series may have further members that aren't given here. A pair of members is compared in the methods that have both. The methods disagree on it if two put it in opposite orders, each by more than any stated margin, and it's otherwise too close to tell if one is within that margin. Signs are counted likewise. A percentage is null where the mean size is within the margin. Agreement between methods doesn't show that they're right.", "quantities": [{"quantity": "O 1s binding energy from the clean face's vacuum level, in eV", "methods_and_checks": ["Plane-wave PAW DFT in VASP 6.6.1, as the difference of total energies with and without a core hole, corrected on a surface for the hole's periodic images. Each functional takes the same structure, which r²SCAN+rVV10 in our DFT code relaxed, mostly from a learned potential's proposal. Each element's binding energies are tied to one measured line, so the functionals' agreement on their size shows little, and it's their changes between members that test them. The runs have a frozen core, and on our test molecules r²SCAN's 2p shifts of Al, Si, P and S were on average 6 to 7% larger than all-electron PySCF's, by up to 0.6 eV, and some metals' were off by as large a share or more. A small shift whose initial- and final-state parts nearly cancel can be off by a larger one. A member with unlike atoms of an element gives the sort that its note names. Unless the quantity names an element, that atom can be of another element from one member to the next, as the one that binds comes first. Outside metals each face has its own zero, its vacuum level, so a change of binding energy between faces includes that of their potentials, and spectra wouldn't show it as it stands. Members can differ in their site and coverage, and their own records have the known errors."], "members": [{"member": "bare monoclinic HfO₂(-111)", "note": "1s of O in CF3COOH, bonded to C, and to Hf of the surface; its sort is unchecked against measurements", "r²SCAN": 536.72, "HSE06": 536.69, "PBEsol": 536.8}, {"member": "fluorinated monoclinic HfO₂(-111), with 18.3 F per nm²", "note": "1s of O in CF3COOH, bonded to C, and to Hf of the surface; its sort is unchecked against measurements", "r²SCAN": 539.89, "HSE06": 539.94, "PBEsol": 539.81}, {"member": "hydroxylated monoclinic HfO₂(-111), with 2.3 terminal OH and 2.3 bridging OH per nm²", "note": "1s of O in CF3COOH, bonded to C, and to Hf of the surface; its sort is unchecked against measurements", "r²SCAN": 536.31, "HSE06": 536.29, "PBEsol": 536.37}], "agreement": {"margin": 0.1, "all methods": {"on_each_member's_sign": {"agree": 3, "disagree": 0}, "on_each_pair's_order": {"agree": 3, "disagree": 0}}, "HSE06 against r²SCAN": {"on_each_member's_sign": {"agree": 3, "disagree": 0}, "on_each_pair's_order": {"agree": 3, "disagree": 0}, "mean_difference": 0.0, "mean_absolute_difference_as_percent_of_the_mean_size": 0.0, "mean_absolute_difference_in_changes_between_members_as_percent_of_their_mean_size": 2.2}, "PBEsol against r²SCAN": {"on_each_member's_sign": {"agree": 3, "disagree": 0}, "on_each_pair's_order": {"agree": 3, "disagree": 0}, "mean_difference": 0.02, "mean_absolute_difference_as_percent_of_the_mean_size": 0.0, "mean_absolute_difference_in_changes_between_members_as_percent_of_their_mean_size": 4.5}}}, {"quantity": "shift from free CF3COOH's O bonded to C, in eV", "methods_and_checks": ["Plane-wave PAW DFT in VASP 6.6.1, as the difference of total energies with and without a core hole, corrected on a surface for the hole's periodic images. Each functional takes the same structure, which r²SCAN+rVV10 in our DFT code relaxed, mostly from a learned potential's proposal. Each element's binding energies are tied to one measured line, so the functionals' agreement on their size shows little, and it's their changes between members that test them. The runs have a frozen core, and on our test molecules r²SCAN's 2p shifts of Al, Si, P and S were on average 6 to 7% larger than all-electron PySCF's, by up to 0.6 eV, and some metals' were off by as large a share or more. A small shift whose initial- and final-state parts nearly cancel can be off by a larger one. A member with unlike atoms of an element gives the sort that its note names. Unless the quantity names an element, that atom can be of another element from one member to the next, as the one that binds comes first. Outside metals each face has its own zero, its vacuum level, so a change of binding energy between faces includes that of their potentials, and spectra wouldn't show it as it stands. Members can differ in their site and coverage, and their own records have the known errors."], "members": [{"member": "bare monoclinic HfO₂(-111)", "note": "1s of O in CF3COOH, bonded to C, and to Hf of the surface; counted from free CF3COOH's O bonded to C; its sort is unchecked against measurements", "r²SCAN": -2.74, "HSE06": -2.81, "PBEsol": -2.68}, {"member": "fluorinated monoclinic HfO₂(-111), with 18.3 F per nm²", "note": "1s of O in CF3COOH, bonded to C, and to Hf of the surface; counted from free CF3COOH's O bonded to C; its sort is unchecked against measurements", "r²SCAN": 0.43, "HSE06": 0.45, "PBEsol": 0.33}, {"member": "hydroxylated monoclinic HfO₂(-111), with 2.3 terminal OH and 2.3 bridging OH per nm²", "note": "1s of O in CF3COOH, bonded to C, and to Hf of the surface; counted from free CF3COOH's O bonded to C; its sort is unchecked against measurements", "r²SCAN": -3.15, "HSE06": -3.2, "PBEsol": -3.11}], "agreement": {"margin": 0.1, "all methods": {"on_each_member's_sign": {"agree": 3, "disagree": 0}, "on_each_pair's_order": {"agree": 3, "disagree": 0}}, "HSE06 against r²SCAN": {"on_each_member's_sign": {"agree": 3, "disagree": 0}, "on_each_pair's_order": {"agree": 3, "disagree": 0}, "mean_difference": -0.0333, "mean_absolute_difference_as_percent_of_the_mean_size": 2.2, "mean_absolute_difference_in_changes_between_members_as_percent_of_their_mean_size": 2.5}, "PBEsol against r²SCAN": {"on_each_member's_sign": {"agree": 3, "disagree": 0}, "on_each_pair's_order": {"agree": 3, "disagree": 0}, "mean_difference": 0.0, "mean_absolute_difference_as_percent_of_the_mean_size": 3.2, "mean_absolute_difference_in_changes_between_members_as_percent_of_their_mean_size": 4.5}}}, {"quantity": "C 1s binding energy from the clean face's vacuum level, in eV", "methods_and_checks": ["Plane-wave PAW DFT in VASP 6.6.1, as the difference of total energies with and without a core hole, corrected on a surface for the hole's periodic images. Each functional takes the same structure, which r²SCAN+rVV10 in our DFT code relaxed, mostly from a learned potential's proposal. Each element's binding energies are tied to one measured line, so the functionals' agreement on their size shows little, and it's their changes between members that test them. The runs have a frozen core, and on our test molecules r²SCAN's 2p shifts of Al, Si, P and S were on average 6 to 7% larger than all-electron PySCF's, by up to 0.6 eV, and some metals' were off by as large a share or more. A small shift whose initial- and final-state parts nearly cancel can be off by a larger one. A member with unlike atoms of an element gives the sort that its note names. Unless the quantity names an element, that atom can be of another element from one member to the next, as the one that binds comes first. Outside metals each face has its own zero, its vacuum level, so a change of binding energy between faces includes that of their potentials, and spectra wouldn't show it as it stands. Members can differ in their site and coverage, and their own records have the known errors."], "members": [{"member": "bare monoclinic HfO₂(-111)", "note": "1s of C in CF3COOH, bonded to 2 O and C, and to O of the surface; its sort is unchecked against measurements", "r²SCAN": 294.81, "HSE06": 295.03, "PBEsol": 294.69}, {"member": "fluorinated monoclinic HfO₂(-111), with 18.3 F per nm²", "note": "1s of C in CF3COOH, bonded to 2 O and C; its own record has a doubt; its sort is unchecked against measurements. Its energy was slow to settle, probably as electrons drifted into a level that the hole pulls down, so every functional's value may include some or all of that transfer.", "HSE06": 297.08, "PBEsol": 296.43}, {"member": "hydroxylated monoclinic HfO₂(-111), with 2.3 terminal OH and 2.3 bridging OH per nm²", "note": "1s of C in CF3COOH, bonded to 2 O and C, and to O of the surface; its sort is unchecked against measurements", "r²SCAN": 294.5, "HSE06": 294.71, "PBEsol": 294.37}]}, {"quantity": "shift from free CF3COOH's C bonded to 2 O and C, in eV", "methods_and_checks": ["Plane-wave PAW DFT in VASP 6.6.1, as the difference of total energies with and without a core hole, corrected on a surface for the hole's periodic images. Each functional takes the same structure, which r²SCAN+rVV10 in our DFT code relaxed, mostly from a learned potential's proposal. Each element's binding energies are tied to one measured line, so the functionals' agreement on their size shows little, and it's their changes between members that test them. The runs have a frozen core, and on our test molecules r²SCAN's 2p shifts of Al, Si, P and S were on average 6 to 7% larger than all-electron PySCF's, by up to 0.6 eV, and some metals' were off by as large a share or more. A small shift whose initial- and final-state parts nearly cancel can be off by a larger one. A member with unlike atoms of an element gives the sort that its note names. Unless the quantity names an element, that atom can be of another element from one member to the next, as the one that binds comes first. Outside metals each face has its own zero, its vacuum level, so a change of binding energy between faces includes that of their potentials, and spectra wouldn't show it as it stands. Members can differ in their site and coverage, and their own records have the known errors."], "members": [{"member": "bare monoclinic HfO₂(-111)", "note": "1s of C in CF3COOH, bonded to 2 O and C, and to O of the surface; counted from free CF3COOH's C bonded to 2 O and C; its sort is unchecked against measurements", "r²SCAN": -1.59, "HSE06": -1.62, "PBEsol": -1.55}, {"member": "fluorinated monoclinic HfO₂(-111), with 18.3 F per nm²", "note": "1s of C in CF3COOH, bonded to 2 O and C; counted from free CF3COOH's C bonded to 2 O and C; its own record has a doubt; its sort is unchecked against measurements. Its energy was slow to settle, probably as electrons drifted into a level that the hole pulls down, so every functional's value may include some or all of that transfer.", "HSE06": 0.43, "PBEsol": 0.19}, {"member": "hydroxylated monoclinic HfO₂(-111), with 2.3 terminal OH and 2.3 bridging OH per nm²", "note": "1s of C in CF3COOH, bonded to 2 O and C, and to O of the surface; counted from free CF3COOH's C bonded to 2 O and C; its sort is unchecked against measurements", "r²SCAN": -1.9, "HSE06": -1.94, "PBEsol": -1.87}]}, {"quantity": "F 1s binding energy from the clean face's vacuum level, in eV", "methods_and_checks": ["Plane-wave PAW DFT in VASP 6.6.1, as the difference of total energies with and without a core hole, corrected on a surface for the hole's periodic images. Each functional takes the same structure, which r²SCAN+rVV10 in our DFT code relaxed, mostly from a learned potential's proposal. Each element's binding energies are tied to one measured line, so the functionals' agreement on their size shows little, and it's their changes between members that test them. The runs have a frozen core, and on our test molecules r²SCAN's 2p shifts of Al, Si, P and S were on average 6 to 7% larger than all-electron PySCF's, by up to 0.6 eV, and some metals' were off by as large a share or more. A small shift whose initial- and final-state parts nearly cancel can be off by a larger one. A member with unlike atoms of an element gives the sort that its note names. Unless the quantity names an element, that atom can be of another element from one member to the next, as the one that binds comes first. Outside metals each face has its own zero, its vacuum level, so a change of binding energy between faces includes that of their potentials, and spectra wouldn't show it as it stands. Members can differ in their site and coverage, and their own records have the known errors."], "members": [{"member": "bare monoclinic HfO₂(-111)", "note": "1s of F in CF3COOH, bonded to C; its sort is unchecked against measurements", "r²SCAN": 692.88, "HSE06": 692.89, "PBEsol": 692.86}, {"member": "fluorinated monoclinic HfO₂(-111), with 18.3 F per nm²", "note": "1s of F in CF3COOH, bonded to C; its sort is unchecked against measurements", "r²SCAN": 694.49, "HSE06": 694.56, "PBEsol": 694.39}, {"member": "hydroxylated monoclinic HfO₂(-111), with 2.3 terminal OH and 2.3 bridging OH per nm²", "note": "1s of F in CF3COOH, bonded to C; its sort is unchecked against measurements", "r²SCAN": 692.68, "HSE06": 692.69, "PBEsol": 692.65}], "agreement": {"margin": 0.1, "all methods": {"on_each_member's_sign": {"agree": 3, "disagree": 0}, "on_each_pair's_order": {"agree": 3, "disagree": 0}}, "HSE06 against r²SCAN": {"on_each_member's_sign": {"agree": 3, "disagree": 0}, "on_each_pair's_order": {"agree": 3, "disagree": 0}, "mean_difference": 0.03, "mean_absolute_difference_as_percent_of_the_mean_size": 0.0, "mean_absolute_difference_in_changes_between_members_as_percent_of_their_mean_size": 3.3}, "PBEsol against r²SCAN": {"on_each_member's_sign": {"agree": 3, "disagree": 0}, "on_each_pair's_order": {"agree": 3, "disagree": 0}, "mean_difference": -0.05, "mean_absolute_difference_as_percent_of_the_mean_size": 0.0, "mean_absolute_difference_in_changes_between_members_as_percent_of_their_mean_size": 4.4}}}, {"quantity": "shift from free CF3COOH's F bonded to C, in eV", "methods_and_checks": ["Plane-wave PAW DFT in VASP 6.6.1, as the difference of total energies with and without a core hole, corrected on a surface for the hole's periodic images. Each functional takes the same structure, which r²SCAN+rVV10 in our DFT code relaxed, mostly from a learned potential's proposal. Each element's binding energies are tied to one measured line, so the functionals' agreement on their size shows little, and it's their changes between members that test them. The runs have a frozen core, and on our test molecules r²SCAN's 2p shifts of Al, Si, P and S were on average 6 to 7% larger than all-electron PySCF's, by up to 0.6 eV, and some metals' were off by as large a share or more. A small shift whose initial- and final-state parts nearly cancel can be off by a larger one. A member with unlike atoms of an element gives the sort that its note names. Unless the quantity names an element, that atom can be of another element from one member to the next, as the one that binds comes first. Outside metals each face has its own zero, its vacuum level, so a change of binding energy between faces includes that of their potentials, and spectra wouldn't show it as it stands. Members can differ in their site and coverage, and their own records have the known errors."], "members": [{"member": "bare monoclinic HfO₂(-111)", "note": "1s of F in CF3COOH, bonded to C; counted from free CF3COOH's F bonded to C; its sort is unchecked against measurements", "r²SCAN": -1.7, "HSE06": -1.73, "PBEsol": -1.68}, {"member": "fluorinated monoclinic HfO₂(-111), with 18.3 F per nm²", "note": "1s of F in CF3COOH, bonded to C; counted from free CF3COOH's F bonded to C; its sort is unchecked against measurements", "r²SCAN": -0.08, "HSE06": -0.06, "PBEsol": -0.15}, {"member": "hydroxylated monoclinic HfO₂(-111), with 2.3 terminal OH and 2.3 bridging OH per nm²", "note": "1s of F in CF3COOH, bonded to C; counted from free CF3COOH's F bonded to C; its sort is unchecked against measurements", "r²SCAN": -1.89, "HSE06": -1.93, "PBEsol": -1.89}], "agreement": {"margin": 0.1, "all methods": {"on_each_member's_sign": {"agree": 2, "disagree": 0, "too_close_to_tell": 1}, "on_each_pair's_order": {"agree": 3, "disagree": 0}}, "HSE06 against r²SCAN": {"on_each_member's_sign": {"agree": 2, "disagree": 0, "too_close_to_tell": 1}, "on_each_pair's_order": {"agree": 3, "disagree": 0}, "mean_difference": -0.0167, "mean_absolute_difference_as_percent_of_the_mean_size": 2.5, "mean_absolute_difference_in_changes_between_members_as_percent_of_their_mean_size": 3.3}, "PBEsol against r²SCAN": {"on_each_member's_sign": {"agree": 2, "disagree": 0, "too_close_to_tell": 1}, "on_each_pair's_order": {"agree": 3, "disagree": 0}, "mean_difference": -0.0167, "mean_absolute_difference_as_percent_of_the_mean_size": 2.5, "mean_absolute_difference_in_changes_between_members_as_percent_of_their_mean_size": 5.0}}}, {"quantity": "shift from free CF3COOH's O bonded to H and C, in eV", "methods_and_checks": ["Plane-wave PAW DFT in VASP 6.6.1, as the difference of total energies with and without a core hole, corrected on a surface for the hole's periodic images. Each functional takes the same structure, which r²SCAN+rVV10 in our DFT code relaxed, mostly from a learned potential's proposal. Each element's binding energies are tied to one measured line, so the functionals' agreement on their size shows little, and it's their changes between members that test them. The runs have a frozen core, and on our test molecules r²SCAN's 2p shifts of Al, Si, P and S were on average 6 to 7% larger than all-electron PySCF's, by up to 0.6 eV, and some metals' were off by as large a share or more. A small shift whose initial- and final-state parts nearly cancel can be off by a larger one. A member with unlike atoms of an element gives the sort that its note names. Unless the quantity names an element, that atom can be of another element from one member to the next, as the one that binds comes first. Outside metals each face has its own zero, its vacuum level, so a change of binding energy between faces includes that of their potentials, and spectra wouldn't show it as it stands. Members can differ in their site and coverage, and their own records have the known errors."], "members": [{"member": "bare monoclinic HfO₂(-111)", "note": "1s of O in CF3COOH, bonded to H and C, and to Hf of the surface; counted from free CF3COOH's O bonded to H and C; its sort is unchecked against measurements", "r²SCAN": -3.29, "HSE06": -3.28, "PBEsol": -3.23}, {"member": "fluorinated monoclinic HfO₂(-111), with 18.3 F per nm²", "note": "1s of O in CF3COOH, bonded to H and C; counted from free CF3COOH's O bonded to H and C; its sort is unchecked against measurements", "HSE06": -0.28, "PBEsol": -0.42}, {"member": "hydroxylated monoclinic HfO₂(-111), with 2.3 terminal OH and 2.3 bridging OH per nm²", "note": "1s of O in CF3COOH, bonded to H and C, and to Hf of the surface; counted from free CF3COOH's O bonded to H and C; its sort is unchecked against measurements", "r²SCAN": -3.73, "HSE06": -3.72, "PBEsol": -3.69}]}, {"quantity": "shift from free CF3COOH's C bonded to 3 F and C, in eV", "methods_and_checks": ["Plane-wave PAW DFT in VASP 6.6.1, as the difference of total energies with and without a core hole, corrected on a surface for the hole's periodic images. Each functional takes the same structure, which r²SCAN+rVV10 in our DFT code relaxed, mostly from a learned potential's proposal. Each element's binding energies are tied to one measured line, so the functionals' agreement on their size shows little, and it's their changes between members that test them. The runs have a frozen core, and on our test molecules r²SCAN's 2p shifts of Al, Si, P and S were on average 6 to 7% larger than all-electron PySCF's, by up to 0.6 eV, and some metals' were off by as large a share or more. A small shift whose initial- and final-state parts nearly cancel can be off by a larger one. A member with unlike atoms of an element gives the sort that its note names. Unless the quantity names an element, that atom can be of another element from one member to the next, as the one that binds comes first. Outside metals each face has its own zero, its vacuum level, so a change of binding energy between faces includes that of their potentials, and spectra wouldn't show it as it stands. Members can differ in their site and coverage, and their own records have the known errors."], "members": [{"member": "bare monoclinic HfO₂(-111)", "note": "1s of C in CF3COOH, bonded to 3 F and C; counted from free CF3COOH's C bonded to 3 F and C; its sort is unchecked against measurements", "r²SCAN": -2.08, "HSE06": -2.1, "PBEsol": -2.04}, {"member": "fluorinated monoclinic HfO₂(-111), with 18.3 F per nm²", "note": "1s of C in CF3COOH, bonded to 3 F and C; counted from free CF3COOH's C bonded to 3 F and C; its sort is unchecked against measurements", "r²SCAN": -0.08, "HSE06": -0.05, "PBEsol": -0.16}, {"member": "hydroxylated monoclinic HfO₂(-111), with 2.3 terminal OH and 2.3 bridging OH per nm²", "note": "1s of C in CF3COOH, bonded to 3 F and C; counted from free CF3COOH's C bonded to 3 F and C; its sort is unchecked against measurements", "r²SCAN": -2.29, "HSE06": -2.3, "PBEsol": -2.26}], "agreement": {"margin": 0.1, "all methods": {"on_each_member's_sign": {"agree": 2, "disagree": 0, "too_close_to_tell": 1}, "on_each_pair's_order": {"agree": 3, "disagree": 0}}, "HSE06 against r²SCAN": {"on_each_member's_sign": {"agree": 2, "disagree": 0, "too_close_to_tell": 1}, "on_each_pair's_order": {"agree": 3, "disagree": 0}, "mean_difference": 0.0, "mean_absolute_difference_as_percent_of_the_mean_size": 1.3, "mean_absolute_difference_in_changes_between_members_as_percent_of_their_mean_size": 2.3}, "PBEsol against r²SCAN": {"on_each_member's_sign": {"agree": 2, "disagree": 0, "too_close_to_tell": 1}, "on_each_pair's_order": {"agree": 3, "disagree": 0}, "mean_difference": -0.00333, "mean_absolute_difference_as_percent_of_the_mean_size": 3.4, "mean_absolute_difference_in_changes_between_members_as_percent_of_their_mean_size": 5.4}}}, {"quantity": "shift from the substrate's own line, of a surface atom that the species has changed, in eV", "methods_and_checks": ["Plane-wave PAW DFT in VASP 6.6.1, as the difference of total energies with and without a core hole, corrected on a surface for the hole's periodic images. Each functional takes the same structure, which r²SCAN+rVV10 in our DFT code relaxed, mostly from a learned potential's proposal. Each element's binding energies are tied to one measured line, so the functionals' agreement on their size shows little, and it's their changes between members that test them. The runs have a frozen core, and on our test molecules r²SCAN's 2p shifts of Al, Si, P and S were on average 6 to 7% larger than all-electron PySCF's, by up to 0.6 eV, and some metals' were off by as large a share or more. A small shift whose initial- and final-state parts nearly cancel can be off by a larger one. A member with unlike atoms of an element gives the sort that its note names. Unless the quantity names an element, that atom can be of another element from one member to the next, as the one that binds comes first. Outside metals each face has its own zero, its vacuum level, so a change of binding energy between faces includes that of their potentials, and spectra wouldn't show it as it stands. Members can differ in their site and coverage, and their own records have the known errors."], "members": [{"member": "bare monoclinic HfO₂(-111)", "note": "4f7/2 of surface Hf bonded to 5 O, and to O of the species; its sort is unchecked against measurements", "r²SCAN": -0.04, "HSE06": -0.02, "PBEsol": -0.03}, {"member": "fluorinated monoclinic HfO₂(-111), with 18.3 F per nm²", "note": "4f7/2 of surface Hf bonded to 3 O and 4 F, and to O of the species; its sort is unchecked against measurements", "r²SCAN": 1.08, "HSE06": 1.13, "PBEsol": 1.02}, {"member": "hydroxylated monoclinic HfO₂(-111), with 2.3 terminal OH and 2.3 bridging OH per nm²", "note": "4f7/2 of surface Hf bonded to 5 O, and to O of the species; its sort is unchecked against measurements", "r²SCAN": -0.05, "HSE06": -0.03, "PBEsol": -0.06}], "agreement": {"margin": 0.1, "all methods": {"on_each_member's_sign": {"agree": 1, "disagree": 0, "too_close_to_tell": 2}, "on_each_pair's_order": {"agree": 2, "disagree": 0, "too_close_to_tell": 1}}, "HSE06 against r²SCAN": {"on_each_member's_sign": {"agree": 1, "disagree": 0, "too_close_to_tell": 2}, "on_each_pair's_order": {"agree": 2, "disagree": 0, "too_close_to_tell": 1}, "mean_difference": 0.03, "mean_absolute_difference_as_percent_of_the_mean_size": 7.7, "mean_absolute_difference_in_changes_between_members_as_percent_of_their_mean_size": 2.7}, "PBEsol against r²SCAN": {"on_each_member's_sign": {"agree": 1, "disagree": 0, "too_close_to_tell": 2}, "on_each_pair's_order": {"agree": 2, "disagree": 0, "too_close_to_tell": 1}, "mean_difference": -0.02, "mean_absolute_difference_as_percent_of_the_mean_size": 6.8, "mean_absolute_difference_in_changes_between_members_as_percent_of_their_mean_size": 6.2}}}]}